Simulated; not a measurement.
{"formula": "La2AgCuO2S2", "space_group": "P-4m2", "property": "Seebeck coefficient against doping and temperature", "of": {"carriers": "holes"}, "method": {"name": "Boltzmann equation at a constant relaxation time, on r²SCAN's bands with spin–orbit coupling", "program": "The DFT code and BoltzTraP2 26.3.1", "known_error": "In our only tests with gaps over 1 eV in r²SCAN, on three oxides and TiCoSb, whose gaps reach 2.2 eV, it fell short of all 14 measured coefficients, typically by a third. Our checks add no k-points between the lines that a note describes, so a value can occasionally be off by several times what they show, above all where many bands cross near an edge, as in a supercell."}, "notes": ["Each mass is that of one parabolic band with as many holes and the same conductivity or Seebeck coefficient.", "The values without an axis are for grains of all orientations side by side.", "While one sign of carrier conducts, the coefficient depends on how the relaxation time changes with energy, and not on its length. The second set of values has scattering in proportion to the density of states, which in doped crystals missed measurements by more, nearly always falling short, and sometimes had the wrong sign.", "The highest power factor is sought among the dopings of 10¹⁷ to 10²¹ per cm³ that give the coefficient the carriers' own sign, and leave the Fermi level within 0.5 eV of the gap.", "Doping only moves the Fermi level in the static crystal's bands, which is crude at 10²¹ per cm³. Phonon drag and polarons are left out, and whether the crystal can be so doped or so heated isn't calculated.", "The remaining notes are on the crystal's structure and ground state.", "r²SCAN binds monovalent Cu in oxides too weakly against divalent Cu and the metal, by about 0.1 eV for each Cu atom in our test against measurement. So it makes Cu₂O unstable against CuO and Cu, though the real one is stable.", "r²SCAN puts Cu's and Ag's filled d levels too high, so such a compound's gap is typically 0.6 to 1.1 eV too narrow, and can close."], "values": {"net_doping_per_cm3": [1e+18, 1e+19, 1e+20, 1e+21], "seebeck_coefficient_microvolt_per_K": {"300 K": [588, 391, 202, 64], "600 K": [682, 484, 289, 116], "900 K": [736, 538, 341, 156]}, "seebeck_coefficient_with_scattering_by_density_of_states_microvolt_per_K": {"300 K": [527, 330, 143, 26], "600 K": [618, 420, 226, 64], "900 K": [674, 476, 280, 100]}, "seebeck_coefficient_by_axis_microvolt_per_K": {"a": {"300 K": [593, 395, 207, 68], "600 K": [687, 489, 294, 119], "900 K": [739, 541, 344, 158]}, "c": {"300 K": [560, 363, 170, 14], "600 K": [639, 441, 245, 81], "900 K": [702, 504, 308, 138]}}, "conductivity_over_relaxation_time_1e18_per_ohm_m_s": {"300 K": [0.024, 0.24, 2.3, 16], "600 K": [0.018, 0.18, 1.8, 14], "900 K": [0.014, 0.14, 1.4, 12]}, "conductivity_over_relaxation_time_by_axis_1e18_per_ohm_m_s": {"a": {"300 K": [0.032, 0.31, 3.0, 22], "600 K": [0.025, 0.25, 2.4, 19], "900 K": [0.02, 0.2, 1.9, 16]}, "c": {"300 K": [0.0098, 0.097, 0.87, 3.2], "600 K": [0.0055, 0.054, 0.51, 2.8], "900 K": [0.0035, 0.035, 0.34, 2.4]}}, "undoped_seebeck_coefficient_microvolt_per_K": {"900 K": -568}, "undoped_seebeck_coefficient_with_scattering_by_density_of_states_microvolt_per_K": {"900 K": -1006}, "undoped_seebeck_coefficient_by_axis_microvolt_per_K": {"a": {"900 K": -486}, "c": {"900 K": -887}}, "undoped_conductivity_over_relaxation_time_1e18_per_ohm_m_s": {"900 K": 6.2e-05}, "undoped_conductivity_over_relaxation_time_by_axis_1e18_per_ohm_m_s": {"a": {"900 K": 7.4e-05}, "c": {"900 K": 3.8e-05}}, "undoped_carriers_of_each_sign_per_cm3": {"900 K": 990000000000000.0}, "fermi_level_below_the_valence_band_top_eV": {"300 K": [-0.11, -0.05, 0.02, 0.14], "600 K": [-0.29, -0.17, -0.04, 0.11], "900 K": [-0.49, -0.31, -0.13, 0.08]}, "conductivity_mass_in_electron_masses": {"300 K": [1.2, 1.2, 1.2, 1.8], "600 K": [1.5, 1.5, 1.6, 2.0], "900 K": [2.0, 2.0, 2.0, 2.4]}, "seebeck_mass_in_electron_masses": {"300 K": [2.1, 2.1, 2.1, 2.2], "600 K": [2.2, 2.2, 2.2, 2.2], "900 K": [2.2, 2.2, 2.2, 2.2]}, "highest_power_factor_over_relaxation_time_1e10_W_per_m_K2_s": {"300 K": 10, "600 K": 21, "900 K": 29}, "doping_at_that_power_factor_per_cm3": {"300 K": 2e+20, "600 K": 5e+20, "900 K": 8e+20}, "seebeck_coefficient_at_that_power_factor_microvolt_per_K": {"300 K": 152, "600 K": 166, "900 K": 176}, "gap_of_these_bands_eV": 1.86}, "structure": {"cell": {"a": 4.03, "c": 8.827}, "sites": [["Ag", "1a", 0, 0, 0], ["La", "2g", 0, 0.5, 0.3586], ["Cu", "1b", 0.5, 0.5, 0], ["O", "1c", 0.5, 0.5, 0.5], ["O", "1d", 0, 0, 0.5], ["S", "2g", 0, 0.5, 0.8224]], "relaxed_in": "r²SCAN", "starting_structure": "a calculated one from the Open Quantum Materials Database"}, "ground_state": {"method": "r²SCAN", "program": "dft", "energy_above_hull_meV_per_atom": 33, "magnetic_order": "none"}, "notes_on_the_results": {"notes": ["The bands have a gap of 1.86 eV, against a gap of 1.86 eV without spin–orbit coupling. r²SCAN puts empty f bands too low and filled ones too high, so these results would be unreliable if the narrow f bands of La lay near a band edge, which this calculation doesn't tell.", "Within 0.3 eV of their top, the valence bands have maxima at Γ (one valley, shared by 2 bands).", "The sums count the calculated bands' states within 1.2 eV of the band edges, with BoltzTraP2's limit on the Fermi function's argument (fd._FD_XMAX) set to 60. For the second set, our script finds the mean squared velocity at each energy in bins of 0.005 meV, on up to eight randomly shifted k-meshes.", "BoltzTraP2 interpolated the bands from 278 k-points that symmetry leaves distinct, and misses further points near the edges by about 1 meV. The crystal's lattice planes lie up to 8.8 Å apart, so each k-point near a band edge was put on a line of 12 across the zone, at right angles to those planes. As a check, the sums were repeated with lines of half as many, and with a Fourier series that is smoother from one line to the next, each time with other random shifts. That changes the given tables of Seebeck coefficients and conductivities by 1% or less, with a coefficient's size taken as at least 86 μV/K and at most 500.", "The undoped values hang on the gap, and the coefficient above all on the assumption that electrons and holes have the same relaxation time. At 900 K they hold only for a perfect crystal, since a real one's defects can outnumber so few carriers. At 300 and 600 K so few carriers cross the gap that they aren't given."]}, "run_times": {"this_property": ["r²SCAN+SOC single point with band energies, 3 runs (8 atoms, 64 k-points): from 13 s (bands at 48 k-points) to 34 s (bands at 30 k-points) on 16 vCPUs, summing to 64 s.", "r²SCAN+SOC single point with band energies (8 atoms, 64 k-points, bands at 190 k-points): 4.7 min on 4 vCPUs (Intel Xeon).", "BoltzTraP2, band interpolation and Boltzmann transport, 3 runs (8 atoms, 12 bands): from 21 s to 32 s (both of those: 278 irreducible k-points) on 4 vCPUs (AMD EPYC), summing to 79 s.", "BoltzTraP2, band interpolation and search for valleys (8 atoms, 12 bands, 94 irreducible k-points): 3 s on 4 vCPUs (Intel Xeon).", "Together these used 41 vCPU-minutes."]}}